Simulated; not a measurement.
{"material": "amorphous SiO₂/largely crystalline HfO₂ with an oxide layer of 75% Y and 25% Ge", "family": "dipole layers between amorphous silica and largely crystalline hafnia", "design": {"dopant": "Y", "codopant": "Ge", "share": 25}, "added_cations_1e14_per_cm2": {"Ge": 1.81, "Y": 5.44}, "method": "Learned potentials made this structure. NEP89 quenched the two films, and PET-MAD relaxed them, and then, with every mass set to 25 u, melted the middle of the stack at 5000 K, held it at 3200 K for 4.5 ps, cooled it to 1400 K in 9 ps and then to 100 K, and relaxed it. r²SCAN at 500 eV (PAW, Γ point, dipole correction) then relaxed it for up to 12 steps, towards 0.12 eV/Å. Atoms tagged 0 stayed where the potentials put them, and those tagged 2 moved as one body. The undoped stacks' and crystalline oxides' values were calculated beforehand in the DFT code, with the same PAW files. A threshold shift is the vacuum step of a blank, which is the same stack with a layer of HfO₂, less this stack's.", "check_against_measurements": "This method missed its check: for six elements, differences between mean shifts were 0.32 V off, where 0.25 was allowed and predicting no change gives 0.44. That supports a large change's direction, and not its size. The other quantities are unchecked. No measured shift was compared for Ge. Measured with Y alone, in other stacks: −0.14 V for 0.1 nm of its oxide, and −0.22 V for 0.7 nm (Zheng et al., IEEE Transactions on Electron Devices, 2022).", "limits": "There is no silicon channel, gate metal or fixed charge, and the layer was put at the interface by hand. The potentials have no explicit long-range electrostatics. PET-MAD's energies favour large dipoles more than r²SCAN's do, so it probably exaggerates differences between layers. The slab's free faces can set its gap. The melt's height is fixed by an assumed volume for each oxide, which the added thickness mostly repeats.", "note": "This is one small glass. Its step scatters from glass to glass by 0.6 to 1.2 V, depending on the layer, so only the mean of many is a prediction. A state's shares are as the DFT code divides it among the atoms, and another division would give other shares.", "zero_of_the_shifts": "The blank only adds HfO₂ to HfO₂, which should shift nothing, yet its vacuum step lies 0.26 ± 0.05 V from that of the stack with no layer, for an unknown cause. So the zero of these shifts is unsure by about that much, and those from the blank were mostly more negative than the measured ones.", "threshold_shift_of_all_cells_V": {"mean": -0.322, "standard_error": 0.075, "cells": 128, "mean_from_the_stack_with_no_layer": -0.057}, "r2SCAN": {"vacuum_step_hafnia_less_silica_eV": -1.137, "slab_gap_eV": 4.554, "highest_filled_state_shares": {"Si": 0.0, "O": 0.95, "Hf": 0.04, "Y": 0.01, "Ge": 0.0}, "lowest_empty_state_shares": {"Si": 0.0, "O": 0.4, "Hf": 0.6, "Y": 0.0, "Ge": 0.0}, "threshold_shift_V": -0.641, "largest_force_left_eV_per_angstrom": 0.389, "dopants": {"Ge": {"effective_coordination_number": 3.98, "oxygen_bond_angstrom": 1.75, "share_of_its_oxygens_on_Si": 0.57, "share_of_its_oxygens_on_Hf": 0.14}, "Y": {"effective_coordination_number": 5.53, "oxygen_bond_angstrom": 2.253, "share_of_its_oxygens_on_Si": 0.32, "share_of_its_oxygens_on_Hf": 0.6}}, "Si_O_Si_bridges": 43, "oxygens_on_one_Si": 10, "O_O_bonds": 0}, "structure_from_the_learned_potentials": {"cell_angstrom": [10.5, 10.5, 29.0], "elements": "Si O O Si O O O O O O O O O O Si O O O O Si O Si O Si O O O Si O O Si O Si Si O O O O O Si O O Si Si Si Si Si O O O O O O Si Si O O O Si Si Si Si O O O O O O Si Si O O O O O Hf O O Hf Hf O O O Hf Hf O Hf O Hf O O Hf O O O O O O O O O O Hf Hf O Hf O Hf Hf Hf O O Hf O O O O O O O O Hf O O O O O O Hf O O Hf O Hf Hf O Hf O Hf Hf Hf O O O O Y O O Y O O O Y O Y O O O Y O Ge O O Y Ge", "tags": "011000001100101101111111010100100110011011101011111001101100001100000110122221121212221222111222221221211121111121112211121121211222111122212122111111111111111111111", "positions_angstrom": [[5.218, 5.362, 7.928], [1.544, 3.987, 13.086], [8.009, 3.966, 9.132], [4.324, 3.213, 6.039], [1.137, 1.319, 5.855], [6.629, 0.207, 6.057], [0.399, 10.289, 8.009], [4.559, 6.758, 7.369], [1.49, 3.642, 10.336], [1.823, 10.085, 12.052], [2.836, 3.386, 5.397], [2.194, 7.564, 6.585], [0.878, 8.699, 10.057], [7.838, 1.337, 8.174], [1.148, 2.561, 9.17], [7.499, 6.687, 8.818], [4.456, 1.588, 6.168], [8.895, 8.94, 9.495], [6.098, 0.837, 12.312], [9.058, 2.731, 12.169], [5.219, 5.276, 9.517], [4.525, 9.703, 9.359], [3.914, 0.113, 10.529], [6.259, 10.169, 13.448], [0.028, 6.51, 5.436], [9.875, 9.197, 12.251], [10.154, 7.907, 7.59], [8.336, 7.501, 9.978], [5.563, 3.87, 5.163], [4.366, 4.037, 7.461], [2.524, 0.682, 11.079], [4.326, 9.26, 6.216], [7.028, 4.199, 5.865], [8.605, 5.434, 8.793], [9.451, 6.258, 10.009], [3.38, 8.829, 8.581], [7.637, 2.713, 6.073], [5.494, 8.646, 10.135], [5.367, 0.114, 14.742], [1.472, 2.885, 6.133], [3.596, 4.501, 11.5], [7.542, 7.668, 11.363], [5.94, 7.894, 11.515], [0.607, 7.782, 6.266], [2.313, 3.573, 11.754], [0.201, 0.11, 6.388], [9.321, 9.175, 13.788], [6.089, 3.812, 11.526], [9.348, 4.29, 12.07], [10.292, 1.807, 12.596], [1.29, 7.388, 12.337], [1.792, 2.91, 7.725], [9.182, 0.542, 6.076], [5.056, 4.994, 11.092], [8.516, 2.414, 9.241], [9.522, 5.233, 7.486], [5.672, 8.796, 12.827], [1.692, 1.166, 9.794], [10.381, 8.952, 8.822], [7.81, 1.194, 6.573], [5.103, 0.162, 6.609], [3.623, 8.076, 7.155], [10.081, 2.454, 8.858], [8.361, 2.051, 10.806], [5.194, 0.178, 8.217], [0.514, 9.245, 5.552], [6.644, 5.122, 7.16], [0.252, 3.848, 5.66], [9.777, 5.136, 5.899], [0.857, 8.77, 11.699], [2.754, 1.981, 12.06], [8.309, 4.967, 5.177], [6.753, 1.967, 16.28], [5.385, 8.513, 22.012], [5.387, 5.794, 21.828], [1.889, 7.048, 23.41], [1.888, 5.794, 21.828], [1.795, 9.912, 18.091], [8.918, 5.922, 19.654], [5.383, 1.793, 23.401], [7.128, 4.603, 20.13], [3.634, 0.5, 23.766], [1.828, 4.928, 17.868], [7.134, 9.63, 22.298], [0.136, 4.385, 22.316], [1.883, 3.268, 22.019], [3.589, 8.792, 18.035], [7.132, 2.94, 23.836], [8.882, 1.793, 23.404], [8.885, 3.271, 22.023], [8.899, 9.888, 17.988], [3.646, 3.476, 17.659], [7.194, 1.837, 19.856], [7.134, 8.194, 23.832], [1.879, 0.544, 21.815], [8.889, 5.799, 21.834], [8.882, 0.546, 21.815], [1.887, 8.515, 22.012], [0.121, 7.116, 19.844], [0.133, 2.939, 23.837], [5.384, 0.542, 21.814], [3.63, 10.229, 20.077], [3.635, 4.383, 22.308], [1.757, 0.71, 19.671], [0.122, 4.608, 20.138], [5.517, 5.836, 19.783], [3.637, 8.196, 23.831], [1.791, 5.851, 19.764], [5.509, 0.69, 19.684], [1.96, 6.162, 16.226], [4.971, 2.337, 18.678], [5.178, 7.341, 18.43], [5.386, 7.046, 23.411], [6.831, 7.802, 16.514], [0.09, 2.243, 15.892], [2.652, 7.532, 19.199], [7.132, 0.498, 23.771], [3.639, 5.751, 23.783], [7.154, 9.825, 20.111], [0.124, 9.851, 20.149], [2.236, 2.351, 18.563], [3.636, 9.631, 22.294], [5.378, 4.816, 18.003], [0.065, 1.833, 19.789], [7.136, 5.751, 23.788], [3.635, 4.874, 20.124], [8.886, 8.517, 22.02], [5.411, 9.893, 18.109], [8.869, 0.755, 19.626], [5.386, 3.267, 22.017], [0.143, 5.752, 23.791], [1.882, 1.793, 23.403], [7.166, 7.099, 19.901], [5.373, 6.269, 16.494], [7.062, 8.497, 18.398], [8.856, 7.396, 18.124], [0.137, 9.633, 22.296], [0.131, 0.498, 23.771], [8.888, 7.05, 23.416], [0.071, 8.59, 18.452], [7.135, 4.385, 22.313], [3.71, 5.018, 16.092], [3.633, 2.94, 23.832], [0.14, 8.196, 23.83], [8.848, 1.97, 17.922], [0.145, 3.231, 18.03], [5.276, 6.448, 11.781], [3.55, 7.647, 16.367], [1.129, 1.677, 14.115], [9.231, 7.621, 14.252], [3.759, 2.111, 16.177], [8.92, 4.77, 17.97], [8.731, 6.44, 16.093], [0.762, 7.56, 16.938], [7.098, 3.285, 18.148], [5.15, 2.864, 14.0], [10.216, 10.201, 14.71], [6.905, 5.303, 15.789], [0.069, 5.744, 13.032], [7.817, 9.943, 13.948], [6.28, 2.553, 12.716], [0.402, 5.537, 15.204], [7.907, 2.531, 13.356], [8.822, 0.945, 15.988], [5.271, 1.769, 15.381]]}, "structure_after_r2SCAN": {"cell_angstrom": [10.5, 10.5, 29.0], "elements": "Si O O Si O O O O O O O O O O Si O O O O Si O Si O Si O O O Si O O Si O Si Si O O O O O Si O O Si Si Si Si Si O O O O O O Si Si O O O Si Si Si Si O O O O O O Si Si O O O O O Hf O O Hf Hf O O O Hf Hf O Hf O Hf O O Hf O O O O O O O O O O Hf Hf O Hf O Hf Hf Hf O O Hf O O O O O O O O Hf O O O O O O Hf O O Hf O Hf Hf O Hf O Hf Hf Hf O O O O Y O O Y O O O Y O Y O O O Y O Ge O O Y Ge", "tags": "011000001100101101111111010100100110011011101011111001101100001100000110122221121212221222111222221221211121111121112211121121211222111122212122111111111111111111111", "positions_angstrom": [[5.218, 5.362, 7.928], [1.49, 4.328, 12.892], [8.012, 3.957, 9.14], [4.324, 3.213, 6.039], [1.137, 1.319, 5.855], [6.629, 0.207, 6.057], [0.399, 10.289, 8.009], [4.559, 6.758, 7.369], [1.426, 3.692, 10.284], [1.757, 10.194, 12.082], [2.836, 3.386, 5.397], [2.194, 7.564, 6.585], [0.857, 8.737, 10.081], [7.838, 1.337, 8.174], [1.121, 2.575, 9.152], [7.541, 6.686, 8.771], [4.456, 1.588, 6.168], [8.884, 8.944, 9.472], [6.028, 0.89, 12.092], [9.011, 2.697, 12.143], [5.278, 5.34, 9.501], [4.499, 9.723, 9.355], [3.861, 0.102, 10.544], [6.06, 10.221, 13.233], [0.028, 6.51, 5.436], [9.766, 9.39, 12.147], [10.154, 7.907, 7.59], [8.329, 7.507, 9.94], [5.563, 3.87, 5.163], [4.366, 4.037, 7.461], [2.497, 0.754, 11.093], [4.326, 9.26, 6.216], [7.028, 4.199, 5.865], [8.615, 5.414, 8.798], [9.454, 6.26, 10.038], [3.38, 8.829, 8.581], [7.637, 2.713, 6.073], [5.49, 8.635, 10.054], [4.99, 0.12, 14.386], [1.472, 2.885, 6.133], [3.622, 4.45, 11.346], [7.506, 7.637, 11.31], [5.904, 7.868, 11.425], [0.607, 7.782, 6.266], [2.274, 3.661, 11.694], [0.201, 0.11, 6.388], [9.103, 9.3, 13.643], [6.167, 3.868, 11.44], [9.13, 4.265, 11.977], [10.296, 1.886, 12.592], [1.178, 7.563, 12.44], [1.792, 2.91, 7.725], [9.182, 0.542, 6.076], [5.074, 4.996, 11.049], [8.51, 2.398, 9.238], [9.522, 5.233, 7.486], [5.576, 8.802, 12.679], [1.685, 1.197, 9.784], [10.381, 8.952, 8.822], [7.81, 1.194, 6.573], [5.103, 0.162, 6.609], [3.623, 8.076, 7.155], [10.065, 2.446, 8.826], [8.35, 1.983, 10.789], [5.194, 0.178, 8.217], [0.514, 9.245, 5.552], [6.644, 5.122, 7.16], [0.252, 3.848, 5.66], [9.777, 5.136, 5.899], [0.772, 8.908, 11.716], [2.666, 2.073, 12.053], [8.309, 4.967, 5.177], [6.261, 1.972, 15.943], [4.841, 8.804, 21.408], [4.842, 6.085, 21.224], [1.344, 7.34, 22.805], [1.343, 6.086, 21.224], [1.332, 10.069, 17.552], [8.422, 6.241, 19.089], [4.839, 2.084, 22.797], [6.54, 4.942, 19.527], [3.089, 0.791, 23.162], [1.475, 5.048, 17.354], [6.59, 9.922, 21.694], [-0.409, 4.677, 21.711], [1.338, 3.56, 21.415], [3.063, 8.819, 17.513], [6.588, 3.232, 23.231], [8.338, 2.084, 22.8], [8.341, 3.563, 21.418], [8.362, 10.168, 17.372], [3.119, 3.603, 17.081], [6.624, 2.102, 19.275], [6.59, 8.486, 23.228], [1.334, 0.836, 21.21], [8.345, 6.091, 21.23], [8.338, 0.838, 21.211], [1.343, 8.806, 21.407], [-0.356, 7.466, 19.35], [-0.412, 3.231, 23.233], [4.839, 0.834, 21.21], [3.101, 10.511, 19.523], [3.091, 4.674, 21.704], [1.248, 0.931, 19.103], [-0.356, 4.934, 19.548], [4.878, 6.158, 19.187], [3.092, 8.488, 23.226], [1.34, 6.205, 19.141], [4.98, 0.874, 19.067], [1.618, 6.264, 15.707], [4.46, 2.484, 18.002], [4.807, 7.493, 17.64], [4.842, 7.338, 22.806], [6.419, 7.822, 15.807], [-0.166, 2.387, 15.614], [2.8, 7.644, 19.086], [6.588, 0.79, 23.166], [3.094, 6.043, 23.179], [6.628, 10.077, 19.451], [-0.441, 10.094, 19.519], [1.736, 2.507, 18.012], [3.092, 9.923, 21.69], [4.702, 5.017, 17.49], [-0.455, 2.06, 19.278], [6.592, 6.043, 23.184], [3.073, 5.025, 19.596], [8.342, 8.809, 21.416], [4.805, 10.005, 17.506], [8.295, 1.048, 19.037], [4.841, 3.559, 21.412], [-0.401, 6.044, 23.187], [1.338, 2.084, 22.798], [6.679, 7.404, 19.183], [4.897, 6.363, 15.9], [6.585, 8.717, 17.656], [8.485, 7.642, 17.432], [-0.407, 9.925, 21.692], [-0.414, 0.79, 23.167], [8.344, 7.341, 22.812], [-0.422, 8.872, 17.902], [6.59, 4.677, 21.709], [3.23, 5.066, 15.455], [3.089, 3.232, 23.228], [-0.404, 8.487, 23.226], [8.351, 2.318, 17.405], [-0.326, 3.507, 17.621], [5.241, 6.437, 11.783], [3.156, 7.732, 15.741], [1.041, 1.469, 14.218], [8.914, 7.765, 14.006], [3.18, 2.098, 15.572], [8.444, 5.036, 17.468], [8.207, 6.391, 15.568], [0.969, 7.557, 17.125], [6.554, 3.602, 17.568], [4.932, 2.901, 13.689], [9.995, 10.242, 14.653], [6.42, 5.168, 15.479], [-0.102, 5.797, 12.669], [7.611, 10.096, 13.788], [6.22, 2.573, 12.582], [-0.088, 5.743, 14.87], [7.826, 2.484, 13.34], [8.438, 1.255, 15.524], [4.809, 1.758, 15.028]]}, "run_times": ["melt and quench of 2 cells with the learned potential PET-MAD, 64 runs (165 atoms): 2,286 to 6,324 s each on 4 vCPUs (AMD EPYC, Intel Xeon).", "r²SCAN relaxation, 128 runs (165 atoms): 93 to 1,275 s each on 16 vCPUs (AMD EPYC, Intel Xeon).", "HSE06 single point, 4 runs (165 atoms): 415 to 929 s each on 16 vCPUs (AMD EPYC, Intel Xeon)."]}